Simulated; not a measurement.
{"formula": "Cu4FeS4", "space_group": "I-42m", "property": "band gap", "method": {"name": "HSE06, without phonons or spin–orbit coupling", "program": "dft", "known_error": "In our tests HSE06 and r²SCAN disagreed on which magnets are half-metals, as on Co₂MnSi and Co₂FeSi, and we have no test of one spin's gap against measurement."}, "notes": ["HSE06 exaggerates a metal's splitting of the spins, and can make a half-metal of one that really has no such gap, or no moments.", "The calculation keeps the crystal's symmetry, so it could miss a gap that needs orbitals or charges to order, or atoms to pair.", "The remaining notes are on the crystal's structure and ground state.", "r²SCAN can give a metal moments that are too large, or that the real one lacks, and can choose the wrong order."], "caution": "The crystal's structure or ground state is in some doubt; see the notes after the results.", "structure": {"cell": {"a": 5.333, "c": 10.53}, "sites": [["Cu", "4c", 0, 0.5, 0], ["Cu", "4e", 0, 0, 0.2538], ["Fe", "2a", 0, 0, 0], ["S", "8i", 0.247, 0.247, 0.1255]], "relaxed_in": "r²SCAN", "starting_structure": "a calculated one from the Alexandria database"}, "values": {"band_gap_eV": 0.0, "gap_of_one_spin_eV": 1.59}, "ground_state": {"method": "r²SCAN", "program": "dft", "energy_above_hull_meV_per_atom": 3, "band_gap_eV": 0.0, "magnetic_order": "ferromagnetic"}, "notes_on_the_results": {"notes": ["It is a half-metal in HSE06: the minority spin has a gap of 1.59 eV, with the Fermi level about 0.3 eV above the gap's lower edge.", "In r²SCAN it is a half-metal too.", "The remaining notes are on the crystal's structure and ground state.", "The Fe ions lie on a symmetry axis and, by a rough count from the net moment, may have their d level partly filled. Uniform strains that split it led to no clearly lower state, but no run started from a Jahn–Teller distortion that alternates from ion to ion. So r²SCAN could have missed a gap that needs such a distortion, or an order of the orbitals or charges."]}, "run_times": {"this_property": ["HSE06 single point with band energies, 2 runs (9 atoms, 5×5×5 k-mesh, bands at 10 k-points, spin-polarised): 69 s each on 16 vCPUs (AMD EPYC).", "PBEsol+U single point, 4 runs (9 atoms, 16 k-points, spin-polarised): 5 to 9 s each on 4 vCPUs (AMD EPYC), summing to 27 s.", "PBEsol+U search for the lowest filling of the orbitals (9 atoms, 16 k-points, spin-polarised, light settings): 8 s on 4 vCPUs (Intel Xeon).", "Together these used 39 vCPU-minutes."]}}